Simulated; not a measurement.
{"material": "amorphous Ge₂₅Se₃₈Te₃₇", "nominal_atomic_percent": {"Ge": 25.0, "Se": 38.0, "Te": 37.0}, "how_its_cells_were_made": "A learned potential (a NEP) cooled 6 melts of about 100 atoms (starting temperature 1200 K) at 0.7 K/ps, under 0.3 GPa, and another, PET-MAD, annealed them. VASP, in r²SCAN+rVV10 without spin, then relaxed each glass's atoms and volume at 0 K. The melts were cooled under a load, which was chosen to bring six trial glasses near their measured densities. So fast a quench leaves more disorder than a real glass has, and the composition may really crystallise or unmix.", "cells": 6, "density": {"method": "The volume that VASP's r²SCAN+rVV10 gave after the learned potential's quench.", "known_error": "It was about 4% under the measured density in 32 chalcogenide glasses and films.", "g_per_cm3": 4.79}, "thermal_conductivity": {"method": "Calculated by the harmonic theory of Allen and Feldman, in r²SCAN+rVV10 without spin, by our plane-wave PAW DFT code. That relaxed each cell's atoms again at its volume, to 0.003 eV/Å, and found its force constants by perturbation theory, at 300 eV and Γ. They were interpolated to 4×4×4 wavevectors, with the long-ranged forces of the Born charges. A mode's diffusivity sums its couplings to the others by the heat flux, and we gave that sum's delta function a Gaussian's standard deviation of 0.33 to 0.34 meV, which is four spacings of the lower half of the modes. The modes have Bose–Einstein statistics, and the structure is frozen at every temperature. Anharmonicity, the long free paths of sound waves, any electrons' heat and a film's interfaces are left out.", "known_error": "It usually reads low, and it failed its check on changes. For about 35 chalcogenide glasses and films at room temperature, it gave a median of about 0.75 of the measured value, and 0.6 to 1.15 for eight in ten. Most bulk selenides read about 0.7, as did Ge₂Sb₂Te₅, the best-measured film, while one laboratory's films and two Te-rich glasses mostly read high. It followed the changes among bulk Ge–Ga–Se glasses, but among like tellurides it did worse than assuming none. Other temperatures are unchecked, and many such glasses soften or crystallise below 600 K.", "numerical_tests": "In tests on about ten chalcogenide cells, another k-point moved the value at 300 K by up to 4%, and the recommended 500 eV by about 1% at most. Leaving out the Born charges' forces lowered it by 2 to 6%. VASP's force constants, with our own sum, gave 7% more in one cell. Twice the atoms moved GeSe₂'s by −1 ± 3%.", "cautions": ["Some of these results are doubtful; see the notes after them."], "at_300_k_w_per_m_k": 0.122, "its_standard_error_over_the_cells": 0.002, "by_cell_at_300_k_w_per_m_k": {"1": 0.122, "2": 0.117, "3": 0.13, "4": 0.12, "5": 0.119, "6": 0.123}, "thermal_diffusivity_at_300_k_mm2_per_s": 0.102, "by_temperature_w_per_m_k": {"100 K": 0.113, "150 K": 0.118, "200 K": 0.12, "250 K": 0.121, "300 K": 0.122, "400 K": 0.123, "500 K": 0.123, "600 K": 0.123}, "notes_on_the_results": {"cautions": ["In cell 1, some interpolated modes away from Γ are imaginary, and are left out.", "In cell 1, halving or doubling the Gaussian changes the value at 300 K by 16%.", "In cell 1, halving or doubling the Gaussian changes the value at 100 K by 18%."]}}, "minimum_thermal_conductivity": {"method": "Cahill and Pohl's formula, for comparison, with the speeds of sound from Voigt's averages of VASP's r²SCAN+rVV10 elastic constants. For those a learned potential proposed how the ions follow a strain.", "known_error": "It reads high. For about 35 chalcogenides, the value at 300 K was a median 1.3 times the measured one, and 1.1 to 2.1 for eight in ten. Such cells' Young's moduli average about 14% under the measured ones, so the speeds are probably a little low.", "longitudinal_and_transverse_speeds_km_per_s": [2.1, 1.16], "at_300_k_w_per_m_k": 0.24, "at_high_temperature_w_per_m_k": 0.24}, "thermodynamics": {"method": "Our harmonic sums over the same r²SCAN+rVV10 modes of our DFT code, at constant volume.", "known_error": "They weren't checked against measurements. They leave out anharmonicity, expansion, the glass transition and the configurational entropy.", "heat_capacity_j_per_g_k": {"100 K": 0.191, "150 K": 0.222, "200 K": 0.237, "250 K": 0.245, "300 K": 0.25, "400 K": 0.255, "500 K": 0.257, "600 K": 0.258}, "vibrational_entropy_at_300_k_j_per_k_and_mole_of_atoms": 44.1, "zero_point_energy_mev_per_atom": 24.3}, "vibrations": {"method": "Our sums over the same harmonic r²SCAN+rVV10 modes and Allen–Feldman diffusivities of our DFT code, with the cells pooled. A participation ratio is 1 where all atoms share a mode's energy equally.", "known_error": "They weren't checked against measurements. In four cells of various glasses, VASP's wavenumbers agreed within about 5 cm⁻¹ (root mean square). So small a cell describes the lowest band poorly, and overstates a localised mode's participation ratio.", "columns": ["per cent of the modes", "their mean diffusivity in mm²/s", "per cent of the conductivity at 300 K", "their mean participation ratio at Γ", "per cent of the infrared intensity at Γ, by the Born charges of every cell"], "by_wavenumber_per_cm": {"0 to 20": [3.5, 0.419, 15.0, 0.38, 0.4], "20 to 40": [10.4, 0.246, 26.2, 0.43, 1.6], "40 to 60": [12.4, 0.174, 22.1, 0.42, 2.5], "60 to 80": [12.9, 0.129, 17.0, 0.43, 3.8], "80 to 100": [10.8, 0.085, 9.3, 0.38, 4.8], "100 to 120": [6.0, 0.047, 2.8, 0.27, 3.5], "120 to 140": [3.9, 0.028, 1.1, 0.16, 4.5], "140 to 160": [4.5, 0.019, 0.8, 0.12, 4.2], "160 to 180": [6.0, 0.016, 0.9, 0.12, 4.4], "180 to 200": [3.4, 0.007, 0.2, 0.08, 2.7], "200 to 220": [4.2, 0.009, 0.4, 0.07, 6.3], "220 to 240": [5.5, 0.015, 0.8, 0.09, 15.6], "240 to 260": [5.2, 0.029, 1.4, 0.12, 20.0], "260 to 280": [4.4, 0.025, 1.0, 0.12, 13.4], "280 to 300": [4.7, 0.019, 0.8, 0.11, 8.2], "300 to 320": [2.2, 0.014, 0.3, 0.09, 3.9], "320 to 340": [0.1, 0.001, 0.0, 0.05, 0.3]}}, "dielectric_response": {"method": "Perturbation theory in r²SCAN+rVV10 by our DFT code, on one shifted k-point, with the ions' part from the harmonic modes at Γ. One soft mode can dominate that part in a cell, so these are medians over every cell.", "known_error": "These weren't checked against measurements, and defect levels in a quenched cell's gap can inflate them. In 99 chalcogenide cells the electronic constant was a median 6% above that of a method in VASP, and the static one 9%. In every cell, the program warned that the k-points may be too few for this response.", "electronic_dielectric_constant": 9.7, "static_dielectric_constant": 15.5, "mean_born_charges_e": {"Ge": 2.32, "Se": -1.41, "Te": -0.14}}, "run_times": ["r²SCAN+rVV10 relaxation, perturbation theory with a field and Allen–Feldman sums in our DFT code, 6 runs (100 atoms): 2,671 to 3,300 s each on 16 vCPUs (AMD EPYC)."]}